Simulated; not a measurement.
{"formula": "CaVSi2O6", "space_group": "C2/c", "property": "infrared spectrum", "method": {"name": "r²SCAN+U (U = 1 eV on V), from the harmonic vibrations at Γ and the Born charges, with those charges from Berry phases, and with the electronic permittivity in HSE06", "program": "dft", "known_error": "In our tests of r²SCAN on 200 measured infrared and Raman lines of 41 crystals, half of the frequencies were within 1.6% and nine in ten within 7%, soft ones worst, but no intensity was compared with a measurement; none of those tests was on a magnet."}, "notes": ["In our tests HSE06's electronic permittivity was 5% below the measured one in MnO, and 7 to 25% below PBEsol+U's in four oxides.", "By symmetry, the optical modes are 14Ag + 16Bg, seen in Raman spectra alone; and 13Au + 14Bu, seen in infrared spectra alone.", "Only a few kinds of bond are examined in naming a mode's motion, so it may also stretch others.", "The lines are at their harmonic, transverse frequencies. Stability away from Γ wasn't calculated. Intensities are areas, averaged over directions and for a mole of the formula as it's written. A relative one has the largest as 100, and is null where symmetry forbids the line. Brackets give the direction of the field that is absorbed. Only the main shares of the kinetic energy are given.", "The remaining notes are on the crystal's structure and ground state.", "In our tests on oxides, the gap in r²SCAN with a U missed measured ones by 0.5 eV on average, and was about as often too wide as too narrow.", "r²SCAN+U can choose the wrong magnetic order, or give one to a crystal that really has none."], "caution": "Some of these results are doubtful; see the notes after them.", "structure": {"cell": {"a": 9.926, "b": 9.01, "c": 5.236, "beta": 104.89}, "sites": [["Ca", "4e", 0, 0.2005, 0.25], ["V", "4e", 0, 0.5881, 0.25], ["Si", "8f", 0.2109, 0.0933, 0.7666], ["O", "8f", 0.1218, 0.4082, 0.1519], ["O", "8f", 0.1364, 0.2472, 0.6746], ["O", "8f", 0.1496, 0.02, 0.0068]], "relaxed_in": "r²SCAN+U (U = 1 eV on V)", "starting_structure": "a calculated one from the Materials Project"}, "values": {"infrared_active_lines": 27, "strongest_line_cm-1": 868, "its_intensity_km_per_mol": 1080, "total_intensity_km_per_mol": 7032, "highest_polar_longitudinal_frequency_cm-1": 1138, "lines": [{"frequency_cm-1": 107, "symmetry": "Bg", "relative_intensity": null, "raman_active": true, "kinetic_energy": "Ca 64%, O 17%"}, {"frequency_cm-1": 122, "symmetry": "Bu (⊥ b)", "relative_intensity": 10, "raman_active": false, "kinetic_energy": "Ca 49%, O 33%"}, {"frequency_cm-1": 125, "symmetry": "Ag", "relative_intensity": null, "raman_active": true, "kinetic_energy": "O 71%, Si 29%"}, {"frequency_cm-1": 145, "symmetry": "Bg", "relative_intensity": null, "raman_active": true, "kinetic_energy": "O 70%, Si 19%"}, {"frequency_cm-1": 152, "symmetry": "Bu (⊥ b)", "relative_intensity": 1, "raman_active": false, "kinetic_energy": "O 67%"}, {"frequency_cm-1": 164, "symmetry": "Ag", "relative_intensity": null, "raman_active": true, "kinetic_energy": "Ca 60%, O 26%"}, {"frequency_cm-1": 167, "symmetry": "Bg", "relative_intensity": null, "raman_active": true, "kinetic_energy": "Ca 35%, O 29%, V 19%"}, {"frequency_cm-1": 190, "symmetry": "Au (∥ b)", "relative_intensity": 0, "raman_active": false, "kinetic_energy": "O 62%, V 25%"}, {"frequency_cm-1": 197, "symmetry": "Ag", "relative_intensity": null, "raman_active": true, "kinetic_energy": "V 49%, O 33%"}, {"frequency_cm-1": 203, "symmetry": "Bg", "relative_intensity": null, "raman_active": true, "kinetic_energy": "Ca 44%, V 34%, O 20%"}, {"frequency_cm-1": 206, "symmetry": "Au (∥ b)", "relative_intensity": 17, "raman_active": false, "kinetic_energy": "Ca 72%, O 18%"}, {"frequency_cm-1": 240, "symmetry": "Ag", "relative_intensity": null, "raman_active": true, "kinetic_energy": "O 67%, Si 28%"}, {"frequency_cm-1": 243, "symmetry": "Bg", "relative_intensity": null, "raman_active": true, "kinetic_energy": "V 51%, O 25%, Ca 18%"}, {"frequency_cm-1": 244, "symmetry": "Bu (⊥ b)", "relative_intensity": 4, "raman_active": false, "kinetic_energy": "Ca 40%, O 30%, V 26%"}, {"frequency_cm-1": 253, "symmetry": "Bu (⊥ b)", "relative_intensity": 3, "raman_active": false, "kinetic_energy": "O 55%, Ca 25%, V 18%"}, {"frequency_cm-1": 283, "symmetry": "Ag", "relative_intensity": null, "raman_active": true, "kinetic_energy": "O 49%, Ca 25%, V 15%"}, {"frequency_cm-1": 288, "symmetry": "Bu (⊥ b)", "relative_intensity": 18, "raman_active": false, "kinetic_energy": "O 56%, V 33%"}, {"frequency_cm-1": 308, "symmetry": "Au (∥ b)", "relative_intensity": 0, "raman_active": false, "kinetic_energy": "O 86%"}, {"frequency_cm-1": 310, "symmetry": "Ag", "relative_intensity": null, "raman_active": true, "kinetic_energy": "O 83%"}, {"frequency_cm-1": 310, "symmetry": "Bu (⊥ b)", "relative_intensity": 15, "raman_active": false, "kinetic_energy": "O 42%, Ca 29%, Si 21%"}, {"frequency_cm-1": 326, "symmetry": "Bg", "relative_intensity": null, "raman_active": true, "kinetic_energy": "O 57%, V 32%"}, {"frequency_cm-1": 334, "symmetry": "Au (∥ b)", "relative_intensity": 3, "raman_active": false, "kinetic_energy": "O 46%, V 43%"}, {"frequency_cm-1": 334, "symmetry": "Bg", "relative_intensity": null, "raman_active": true, "kinetic_energy": "O 56%, V 32%"}, {"frequency_cm-1": 353, "symmetry": "Bg", "relative_intensity": null, "raman_active": true, "kinetic_energy": "O 87%"}, {"frequency_cm-1": 358, "symmetry": "Au (∥ b)", "relative_intensity": 1, "raman_active": false, "kinetic_energy": "O 98%"}, {"frequency_cm-1": 373, "symmetry": "Ag", "relative_intensity": null, "raman_active": true, "kinetic_energy": "O 74%"}, {"frequency_cm-1": 376, "symmetry": "Bg", "relative_intensity": null, "raman_active": true, "kinetic_energy": "O 72%, Si 16%"}, {"frequency_cm-1": 379, "symmetry": "Bu (⊥ b)", "relative_intensity": 23, "raman_active": false, "kinetic_energy": "O 59%, V 22%"}, {"frequency_cm-1": 396, "symmetry": "Ag", "relative_intensity": null, "raman_active": true, "kinetic_energy": "O 83%"}, {"frequency_cm-1": 404, "symmetry": "Au (∥ b)", "relative_intensity": 6, "raman_active": false, "kinetic_energy": "O 64%, Si 30%"}, {"frequency_cm-1": 419, "symmetry": "Bu (⊥ b)", "relative_intensity": 0, "raman_active": false, "kinetic_energy": "O 83%"}, {"frequency_cm-1": 446, "symmetry": "Bg", "relative_intensity": null, "raman_active": true, "kinetic_energy": "O 59%, Si 29%"}, {"frequency_cm-1": 458, "symmetry": "Bu (⊥ b)", "relative_intensity": 86, "raman_active": false, "kinetic_energy": "O 69%, Si 22%"}, {"frequency_cm-1": 473, "symmetry": "Au (∥ b)", "relative_intensity": 26, "raman_active": false, "kinetic_energy": "O 71%, Si 22%"}, {"frequency_cm-1": 488, "symmetry": "Au (∥ b)", "relative_intensity": 22, "raman_active": false, "kinetic_energy": "O 86%"}, {"frequency_cm-1": 495, "symmetry": "Bg", "relative_intensity": null, "raman_active": true, "kinetic_energy": "O 97%"}, {"frequency_cm-1": 500, "symmetry": "Ag", "relative_intensity": null, "raman_active": true, "kinetic_energy": "O 77%, Si 23%"}, {"frequency_cm-1": 505, "symmetry": "Bu (⊥ b)", "relative_intensity": 4, "raman_active": false, "kinetic_energy": "O 61%, Si 33%"}, {"frequency_cm-1": 507, "symmetry": "Au (∥ b)", "relative_intensity": 4, "raman_active": false, "kinetic_energy": "O 88%"}, {"frequency_cm-1": 520, "symmetry": "Ag", "relative_intensity": null, "raman_active": true, "kinetic_energy": "O 66%, Si 31%"}, {"frequency_cm-1": 549, "symmetry": "Bg", "relative_intensity": null, "raman_active": true, "kinetic_energy": "O 70%, Si 25%"}, {"frequency_cm-1": 622, "symmetry": "Bu (⊥ b)", "relative_intensity": 17, "raman_active": false, "kinetic_energy": "O 60%, Si 37%"}, {"frequency_cm-1": 656, "symmetry": "Ag", "relative_intensity": null, "raman_active": true, "kinetic_energy": "O 68%, Si 31%"}, {"frequency_cm-1": 676, "symmetry": "Au (∥ b)", "relative_intensity": 4, "raman_active": false, "kinetic_energy": "Si 85%", "motion": "stretches Si–O"}, {"frequency_cm-1": 707, "symmetry": "Bg", "relative_intensity": null, "raman_active": true, "kinetic_energy": "Si 80%, O 19%", "motion": "stretches Si–O"}, {"frequency_cm-1": 868, "symmetry": "Bu (⊥ b)", "relative_intensity": 100, "raman_active": false, "kinetic_energy": "O 80%, Si 20%", "motion": "stretches Si–O"}, {"frequency_cm-1": 869, "symmetry": "Ag", "relative_intensity": null, "raman_active": true, "kinetic_energy": "O 80%, Si 20%", "motion": "stretches Si–O"}, {"frequency_cm-1": 908, "symmetry": "Bg", "relative_intensity": null, "raman_active": true, "kinetic_energy": "O 81%, Si 19%", "motion": "stretches Si–O"}, {"frequency_cm-1": 917, "symmetry": "Au (∥ b)", "relative_intensity": 20, "raman_active": false, "kinetic_energy": "O 82%, Si 18%", "motion": "stretches Si–O"}, {"frequency_cm-1": 960, "symmetry": "Bu (⊥ b)", "relative_intensity": 85, "raman_active": false, "kinetic_energy": "O 66%, Si 34%", "motion": "stretches Si–O"}, {"frequency_cm-1": 965, "symmetry": "Au (∥ b)", "relative_intensity": 41, "raman_active": false, "kinetic_energy": "O 87%", "motion": "stretches Si–O"}, {"frequency_cm-1": 975, "symmetry": "Bg", "relative_intensity": null, "raman_active": true, "kinetic_energy": "O 84%, Si 15%", "motion": "stretches Si–O"}, {"frequency_cm-1": 1008, "symmetry": "Ag", "relative_intensity": null, "raman_active": true, "kinetic_energy": "O 67%, Si 33%", "motion": "stretches Si–O"}, {"frequency_cm-1": 1032, "symmetry": "Bg", "relative_intensity": null, "raman_active": true, "kinetic_energy": "O 57%, Si 43%", "motion": "stretches Si–O"}, {"frequency_cm-1": 1033, "symmetry": "Ag", "relative_intensity": null, "raman_active": true, "kinetic_energy": "O 58%, Si 41%", "motion": "stretches Si–O"}, {"frequency_cm-1": 1047, "symmetry": "Bu (⊥ b)", "relative_intensity": 70, "raman_active": false, "kinetic_energy": "O 59%, Si 41%", "motion": "stretches Si–O"}, {"frequency_cm-1": 1053, "symmetry": "Au (∥ b)", "relative_intensity": 69, "raman_active": false, "kinetic_energy": "O 58%, Si 42%", "motion": "stretches Si–O"}]}, "ground_state": {"method": "r²SCAN+U", "program": "dft", "energy_above_hull_meV_per_atom": 0, "magnetic_order": "antiferromagnetic"}, "notes_on_the_results": {"notes": ["The second strongest line, at 458 cm⁻¹, is 86% as strong as the strongest, so a small error could make them change places.", "The Born charges, as means over directions and each element's atoms, are 2.52 for Ca, 1.91 for V, 3.32 for Si and −1.84 for O. A line's dipole needn't follow from the mean Born charges, since their principal values run from −2.83 to −1.26 for O."]}, "run_times": {"this_property": ["r²SCAN+U finite-difference Γ-point phonons with their ground state (20 atoms, 75 k-points, spin-polarised): 10 min on 16 vCPUs (AMD EPYC).", "r²SCAN+U single point with Berry-phase polarisation, 31 runs (20 atoms, 150 k-points, spin-polarised): 21 to 40 s each on 16 vCPUs (AMD EPYC), summing to 17 min.", "HSE06 single point (20 atoms, 24 k-points, spin-polarised): 40 s on 16 vCPUs (AMD EPYC).", "HSE06 DFPT permittivity and Born charges with their ground state (20 atoms, 24 k-points, further k-points of its own for the field's response, spin-polarised): 3.1 min on 32 vCPUs (AMD EPYC).", "Together these used 9.0 vCPU-hours."]}}